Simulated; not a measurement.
{"formula": "Y6P3Se2S", "space_group": "C2/m", "property": "relaxed structure and formation energy", "method": {"name": "r²SCAN", "program": "dft", "known_error": "On compounds other than oxides and halides in our tests, it missed measured formation enthalpies by 0.06 eV per atom and volumes by 1.6% on average. Its competing phases and elements may have used any of our builds. Put on one zero, their energies agreed within 0.13 meV per atom in nine of ten, but about one magnetic run in fifty ended in another state."}, "notes": ["A learned potential took the relaxation's first steps, and DFT finished it. No distortion of lower symmetry was looked for, except any that an order of spins or orbitals brings, so the crystal may be unstable against one.", "The hull is built from a list of measured and predicted phases of these elements, in the same method. Most of those were relaxed by a learned potential and then loosely by DFT, which in a few left the potential's cell as it was.", "In our tests the cohesive energies of 22 transition metals missed by 0.4 eV per atom on average, and a compound carries its elements' errors in proportion.", "The states at the Fermi level are averaged over about 0.1 eV.", "A label such as Y1 counts that element's sites, in the structure's order.", "The formation energy is relative to hcp Y (ferromagnetic in r²SCAN, unlike the real metal; the moments lower that metal by about 40 meV per Y atom), black P (measured enthalpies usually start from red P or else from white P, which lies higher), trigonal Se and orthorhombic S₈.", "Our list of phases has no other structure of this formula, so none was compared."], "structure": {"cell": {"a": 17.586, "b": 4.005, "c": 8.081, "beta": 103.93}, "sites": [["Y", "4i", 0.1617, 0, 0.0958], ["Y", "4i", 0.1684, 0, 0.5705], ["Y", "4i", 0.4952, 0, 0.7545], ["P", "2a", 0, 0, 0], ["P", "4i", 0.3327, 0, 0.6656], ["Se", "4i", 0.3336, 0, 0.1665], ["S", "2c", 0, 0, 0.5]], "relaxed_in": "r²SCAN", "before_relaxation": {"source": "a calculated one from the Alexandria database", "space_group": "C2/m", "cell": {"a": 17.619, "b": 4.012, "c": 8.09, "beta": 104.03}, "sites": [["Y", "4i", 0.1616, 0, 0.0961], ["Y", "4i", 0.1684, 0, 0.5706], ["Y", "4i", 0.4951, 0, 0.754], ["P", "2a", 0, 0, 0], ["P", "4i", 0.3326, 0, 0.6654], ["Se", "4i", 0.3336, 0, 0.1662], ["S", "2c", 0, 0, 0.5]]}}, "values": {"formation_energy_eV_per_atom": -2.075, "energy_above_hull_meV_per_atom": 4, "cohesive_energy_eV_per_atom": 5.65, "band_gap_eV": 0.0, "states_at_fermi_level_per_eV_per_atom": 0.33, "unenhanced_sommerfeld_coefficient_mJ_per_K2_per_mol_of_atoms": 0.77, "density_g_per_cm3": 4.91, "volume_Å3_per_atom": 23.02, "magnetic_order": "none", "dimensions_of_bonding": 3, "is_polar": false, "nearest_neighbours_Å": {"Y–P": 2.76, "Y–S": 2.88, "Y–Se": 2.92}, "neighbours": {"Y1": "3 P (1 at 2.76 and 2 at 2.77 Å) and 3 Se (2 at 2.93 and 1 at 2.94 Å) [YP₃Se₃ octahedron, angles 86 to 93°]", "Y2": "3 P (2 at 2.76 and 1 at 2.80 Å), 1 S at 2.88 Å and 2 Se at 2.93 Å [YP₃SSe₂ octahedron, angles 86 to 93°]", "Y3": "3 P (1 at 2.77 and 2 at 2.81 Å), 2 S at 2.89 Å and 1 Se at 2.92 Å [YP₃S₂Se octahedron]", "P1 and P2": "6 Y at 2.76 to 2.81 Å", "Se": "6 Y (1 at 2.92, 4 at 2.93 and 1 at 2.94 Å)", "S": "6 Y (2 at 2.88 and 4 at 2.89 Å)"}, "shortest_distances_of_other_pairs_Å": {"Y–Y": 3.81}, "lowest_mixture_of_other_formulas": [{"formula": "Y2PSe", "space_group": "R-3m", "share_of_atoms": 0.667, "formation_energy_eV_per_atom": -2.048, "structure_is_by_analogy": true}, {"formula": "Y2PS", "space_group": "R-3m", "share_of_atoms": 0.333, "formation_energy_eV_per_atom": -2.142, "structure_is_from": "the Materials Project"}], "energy_above_that_mixture_meV_per_atom": 4}, "notes_on_the_results": {"notes": ["Through its 3 P and 3 Se, Y1 shares edges with 12 Y, and corners with 6 Y (Y–P/Se–Y 178 to 180°). Through its 3 P, 2 Se and 1 S, Y2 shares edges with 12 Y, and corners with 6 Y (Y–P/S/Se–Y 178 to 180°). Through its 3 P, 1 Se and 2 S, Y3 shares edges with 12 Y, and corners with 6 Y (Y–P/S/Se–Y 179 to 180°).", "No lower state came from starting with parallel spins."]}, "run_times": {"relaxation_and_ground_state": ["The learned potential PET-MAD, first guess at the structure, which DFT may not use (12 atoms): 14 s on 4 vCPUs (AMD EPYC).", "r²SCAN single point, 2 runs (12 atoms): 17 s (36 k-points, spin-polarised) and 19 s (135 k-points, light settings) on 4 vCPUs (AMD EPYC).", "r²SCAN single point, 3 runs (12 atoms): from 8 s to 9 s (both of those: 135 k-points, spin-polarised, light settings) on 16 vCPUs (AMD EPYC), summing to 25 s.", "r²SCAN relaxation (12 atoms, 135 k-points, 4 steps): 14 s on 16 vCPUs (AMD EPYC).", "r²SCAN single point with band energies (12 atoms, 160 k-points, bands at 239 k-points): 15 s on 16 vCPUs (AMD EPYC).", "Together these used 18 vCPU-minutes."]}}